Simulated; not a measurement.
{"formula": "YMgGa4", "space_group": "P-6m2", "property": "relaxed structure and formation energy", "method": {"name": "r²SCAN", "program": "dft", "known_error": "On alloys and other crystals with few anions or none in our tests, it missed measured formation enthalpies by 0.05 eV per atom and volumes by 1.5% on average. Its competing phases and elements may have used one too. Put on one zero, their energies agreed within 0.13 meV per atom in nine of ten, but about one magnetic run in fifty ended in another state."}, "notes": ["A learned potential took the relaxation's first steps, and DFT finished it. No distortion of lower symmetry was looked for, except any that an order of spins or orbitals brings, so the crystal may be unstable against one.", "The hull is built from a list of measured and predicted phases of these elements, in the same method. Most of those were relaxed by a learned potential and then loosely by DFT, which in a few left the potential's cell as it was.", "In our tests the cohesive energies of 22 transition metals missed by 0.4 eV per atom on average, and a compound carries its elements' errors in proportion.", "The states at the Fermi level are averaged over about 0.1 eV.", "A label such as Ga1 counts that element's sites, in the structure's order.", "The formation energy is relative to hcp Y (ferromagnetic in r²SCAN, unlike the real metal; the moments lower that metal by about 40 meV per Y atom), hcp Mg and α-Ga.", "Our list of phases has no other structure of this formula, so none was compared."], "values": {"formation_energy_eV_per_atom": -0.439, "energy_above_hull_meV_per_atom": 22, "cohesive_energy_eV_per_atom": 3.3, "band_gap_eV": 0.0, "states_at_fermi_level_per_eV_per_atom": 0.26, "unenhanced_sommerfeld_coefficient_mJ_per_K2_per_mol_of_atoms": 0.62, "density_g_per_cm3": 5.72, "volume_Å3_per_atom": 18.96, "magnetic_order": "none", "dimensions_of_bonding": 3, "is_polar": false, "nearest_neighbours_Å": {"Ga–Ga": 2.59, "Mg–Ga": 2.89, "Y–Ga": 3.04}, "neighbours": {"Y": "12 Ga (6 at 3.04 and 6 at 3.25 Å) and 2 Mg at 3.32 Å", "Mg": "12 Ga (6 at 2.89 and 6 at 3.07 Å) and 2 Y at 3.32 Å", "Ga1": "4 Ga (3 at 2.59 and 1 at 3.27 Å), 3 Y at 3.04 Å and 3 Mg at 3.07 Å", "Ga2": "4 Ga (3 at 2.59 and 1 at 2.66 Å), 3 Mg at 2.89 Å and 3 Y at 3.25 Å"}, "lowest_mixture_of_other_formulas": [{"formula": "MgGa2", "space_group": "P6_3/mmc", "share_of_atoms": 0.5, "formation_energy_eV_per_atom": -0.149, "structure_is_from": "the Materials Project"}, {"formula": "YGa2", "space_group": "P6/mmm", "share_of_atoms": 0.5, "formation_energy_eV_per_atom": -0.773, "structure_is_from": "the Materials Project"}], "energy_above_that_mixture_meV_per_atom": 22}, "structure": {"cell": {"a": 4.447, "c": 6.642}, "sites": [["Y", "1a", 0, 0, 0], ["Mg", "1b", 0, 0, 0.5], ["Ga", "2h", "1/3", "2/3", 0.246], ["Ga", "2i", "2/3", "1/3", 0.3001]], "relaxed_in": "r²SCAN", "before_relaxation": {"source": "a calculated one from the Open Quantum Materials Database", "space_group": "P-6m2", "cell": {"a": 4.48, "c": 6.665}, "sites": [["Y", "1a", 0, 0, 0], ["Mg", "1b", 0, 0, 0.5], ["Ga", "2h", "1/3", "2/3", 0.2391], ["Ga", "2i", "2/3", "1/3", 0.2985]]}}, "notes_on_the_results": {"notes": ["No lower state came from starting with parallel or opposed spins."]}, "run_times": {"relaxation_and_ground_state": ["The learned potential PET-MAD, first guess at the structure, which DFT may not use (6 atoms): 13 s on 4 vCPUs (Intel Xeon).", "r²SCAN single point, 7 runs: from 7 s (6 atoms, 8×8×8 k-mesh, light settings) to 18 s (12 atoms, 192 k-points, spin-polarised, light settings) on 4 vCPUs (AMD EPYC), summing to 90 s.", "r²SCAN single point, 2 runs (12 atoms, spin-polarised, light settings): 10 s (192 k-points) and 13 s (256 k-points) on 16 vCPUs (AMD EPYC).", "r²SCAN relaxation (6 atoms, 486 k-points, 8 steps): 28 s on 4 vCPUs (AMD EPYC).", "r²SCAN relaxation (6 atoms, 968 k-points, 5 steps): 11 s on 16 vCPUs (AMD EPYC).", "r²SCAN single point with band energies (6 atoms, 486 k-points, bands at 174 k-points): 24 s on 4 vCPUs (AMD EPYC).", "Together these used 19 vCPU-minutes."]}}